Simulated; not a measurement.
{"formula": "SrLa3Pt8", "space_group": "R3m", "property": "relaxed structure and formation energy", "method": {"name": "r²SCAN", "program": "our DFT code", "known_error": "On alloys and other crystals with few anions or none in our tests, it missed measured formation enthalpies by 0.05 eV per atom and volumes by 1.5% on average. Its competing phases and elements may have used any of our builds. Put on one zero, their energies agreed within 0.13 meV per atom in nine of ten, but about one magnetic run in fifty ended in another state."}, "notes": ["A learned potential took the relaxation's first steps, and DFT finished it. No distortion of lower symmetry was looked for, except any that an order of spins or orbitals brings, so the crystal may be unstable against one.", "The values with spin–orbit coupling rest on a further run, with no atom moved. All the others leave it out. In our tests on six compounds, our DFT code and VASP differed by 0.01 eV per atom on average in the coupling's effect on the formation energy.", "The hull is built from a list of measured and predicted phases of these elements, in the same method. Most of those were relaxed by a learned potential and then loosely by DFT, which in a few left the potential's cell as it was.", "In our tests the cohesive energies of 22 transition metals missed by 0.4 eV per atom on average, and a compound carries its elements' errors in proportion.", "The states at the Fermi level are averaged over about 0.1 eV.", "A label such as La1 counts that element's sites, in the structure's order.", "The formation energy is relative to fcc Sr (ferromagnetic in r²SCAN, unlike the real metal; the moments lower that metal by about 8 meV per Sr atom), double hcp La and fcc Pt.", "Our list of phases has no other structure of this formula, so none was compared."], "values": {"formation_energy_eV_per_atom": -1.11, "energy_above_hull_meV_per_atom": 2, "cohesive_energy_eV_per_atom": 6.03, "band_gap_eV": 0.0, "states_at_fermi_level_per_eV_per_atom": 0.52, "unenhanced_sommerfeld_coefficient_mJ_per_K2_per_mol_of_atoms": 1.24, "density_g_per_cm3": 14.34, "volume_Å3_per_atom": 19.93, "magnetic_order": "none", "formation_energy_with_spin_orbit_eV_per_atom": -1.083, "band_gap_with_spin_orbit_eV": 0.0, "states_at_fermi_level_with_spin_orbit_per_eV_per_atom": 0.55, "dimensions_of_bonding": 3, "is_polar": true, "nearest_neighbours_Å": {"Pt–Pt": 2.75, "La–Pt": 3.21, "Sr–Pt": 3.24}, "neighbours": {"Sr": "12 Pt (6 at 3.24 and 6 at 3.26 Å) and 4 La at 3.36 Å", "La1": "12 Pt (6 at 3.21, 3 at 3.25 and 3 at 3.27 Å), 1 Sr at 3.36 Å and 3 La at 3.41 Å", "La2": "12 Pt (6 at 3.22 and 6 at 3.25 Å) and 4 La at 3.41 Å", "La3": "12 Pt (3 at 3.21, 3 at 3.23 and 6 at 3.28 Å), 3 Sr at 3.36 Å and 1 La at 3.41 Å", "Pt1": "6 Pt (3 at 2.77 and 3 at 2.78 Å), 3 La at 3.23 Å and 3 Sr at 3.24 Å [icosahedron]", "Pt2": "6 Pt at 2.76 Å and 6 La at 3.25 Å [icosahedron]", "Pt3": "6 Pt at 2.75 to 2.78 Å, 4 La (3 at 3.21 and 1 at 3.25 Å) and 2 Sr at 3.26 Å [icosahedron]", "Pt4": "6 Pt (3 at 2.76, 2 at 2.77 and 1 at 2.78 Å), 5 La (2 at 3.22, 1 at 3.27 and 2 at 3.28 Å) and 1 Sr at 3.24 Å [icosahedron]"}, "lowest_mixture_of_other_formulas": [{"formula": "La7Pt16", "space_group": "I-42m", "share_of_atoms": 0.511, "formation_energy_eV_per_atom": -1.148, "structure_is_by_analogy": true}, {"formula": "Sr3LaPt8", "space_group": "R3m", "share_of_atoms": 0.333, "formation_energy_eV_per_atom": -1.0, "structure_is_from": "Alexandria"}, {"formula": "La3Pt4", "space_group": "R-3", "share_of_atoms": 0.156, "formation_energy_eV_per_atom": -1.23, "structure_is_from": "the Materials Project"}], "energy_above_that_mixture_meV_per_atom": 2}, "structure": {"cell": {"a": 5.53, "c": 27.086}, "sites": [["Sr", "3a", 0, 0, 0], ["La", "3a", 0, 0, 0.124], ["La", "3a", 0, 0, 0.5017], ["La", "3a", 0, 0, 0.6277], ["Pt", "3a", 0, 0, 0.3134], ["Pt", "3a", 0, 0, 0.8132], ["Pt", "9b", 0.1659, 0.8341, 0.3971], ["Pt", "9b", 0.1672, 0.8328, 0.896]], "relaxed_in": "r²SCAN", "before_relaxation": {"source": "a calculated one from the Alexandria database", "space_group": "R3m", "cell": {"a": 5.558, "c": 27.279}, "sites": [["Sr", "3a", 0, 0, 0], ["La", "3a", 0, 0, 0.1241], ["La", "3a", 0, 0, 0.5015], ["La", "3a", 0, 0, 0.6275], ["Pt", "3a", 0, 0, 0.3133], ["Pt", "3a", 0, 0, 0.8132], ["Pt", "9b", 0.1659, 0.8341, 0.3972], ["Pt", "9b", 0.1672, 0.8328, 0.8958]]}}, "notes_on_the_results": {"notes": ["The relaxed crystal is itself among the listed phases, one from Alexandria.", "No lower state came from starting with parallel spins."]}, "run_times": {"relaxation_and_ground_state": ["The learned potential PET-MAD, first guess at the structure, which DFT may not use (12 atoms): 11 s on 4 vCPUs (Intel Xeon).", "Our DFT code, r²SCAN single point, 5 runs (12 atoms): from 15 s (196 k-points, light settings) to 36 s (392 k-points) on 4 vCPUs (AMD EPYC), summing to 2.2 min.", "Our DFT code, r²SCAN relaxation (12 atoms, 196 k-points, 4 steps): 15 s on 16 vCPUs (AMD EPYC).", "Our DFT code, r²SCAN single point with band energies (12 atoms, 196 k-points, bands at 98 k-points): 17 s on 16 vCPUs (AMD EPYC).", "Our DFT code, r²SCAN single point with density of states (12 atoms, 108 k-points, 864-point k-mesh for the density of states): 15 s on 16 vCPUs (AMD EPYC).", "Our DFT code, r²SCAN+SOC single point with density of states (12 atoms, 108 k-points, 864-point k-mesh for the density of states): 57 s on 16 vCPUs (AMD EPYC).", "Together these used 37 vCPU-minutes."]}}